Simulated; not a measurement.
{"step": "cyclo[C(CH2CH3)CH2CH2CH2CH2]* → cyclo[C(CH2CH3)CH2CH2CH2CH]* + H*", "face": "RuAl(100)", "about": "Part of a network of reactions for the thermal atomic layer deposition of RuAl on itself. The slab was cut from the crystal at rev-vdW-DF2's lattice (a = 2.993 Å), and is 8.8 Å thick, with its lowest 57% of atoms held and Al outermost. In rev-vdW-DF2 it had the lowest surface energy of 8 endings of 5 low-index faces that aren't polar, each in its smallest cell, at chemical potentials midway between those of the film's equilibria with its two neighbouring solids. In rev-vdW-DF2's tests of this slab with Cl, CO and an adatom, a finer k-mesh than the energies' moved an energy of adsorption by up to 0.02 eV (0.9%), a wider cell (where the site was the same) by 0.02 eV (0.9%), and more held layers by 0.02 eV (1.2%), where the percentages are of those energies' mean size.", "method": "Plane-wave PAW DFT in our DFT code. rev-vdW-DF2 made the structures and vibrations, from starts that learned potentials proposed, and r²SCAN+rVV10, optB88-vdW and RPBE are single points on those structures. optB88-vdW is close kin to rev-vdW-DF2, so their agreement shows little, and RPBE has no dispersion, so it binds large fragments too weakly. A star marks what is adsorbed. Each fragment is alone in its cell on a clean face, where a film that grows is crowded and rough. Energies are electronic, with no zero-point energy unless they say so. The slab is Al48Ru36, with its lowest 48 atoms held, in a cell of 1.07 nm² by 27.5 Å, with a dipole correction. Its k-mesh is 2×2 shifted for structures and 3×3 for energies, which are extrapolated from a Gaussian smearing of 0.2 eV. Each energy had a search for lower electronic states. rev-vdW-DF2's also tested for a magnet, and the other methods have spin only where it found one. Wavenumbers are with the slab held still, so by the reduced mass the stretch of a bond to one of its atoms is too low, by up to about half where that atom is much the lighter. Reactants and products are each at their lowest found, and apart, from runs that aren't among those timed here. Atoms count as bonded within 1.22 times the sum of their covalent radii plus 0.1 Å, and hollows of different stacking aren't told apart.", "search": "The learned potential PET-MAD began 18 scans and 40 guesses with the bonds half made, and refined the lowest, which it also tried at 24 other places. Another learned potential climbed from 32 copies of the lowest tops. DFT tried 4 of the lowest paths, and a lower one may exist. Moves between sites and conformers are taken to be faster than the step. One calculator jumped between all these structures, which is the likely cause of any warning on its trajectory's energy.", "known_errors": ["Against 15 barriers of small molecules on Ru, Rh, Ir and NiAl, derived from measurements (three are those of functionals that match molecular beams, one of them RPBE), the mean absolute error was 0.41 eV (46% of the mean size) in rev-vdW-DF2, 0.50 (55%) in r²SCAN+rVV10, 0.35 (39%) in optB88-vdW and 0.16 (18%) in RPBE. On average rev-vdW-DF2 put the 7 from the gas 0.56 eV (77%) too low, the 5 splittings on the surface 0.29 eV (31%) too low and the 3 recombinations 0.28 eV (22%) too high. In rev-vdW-DF2, 29 differences between them of over 0.2 eV (0.87 on average) were 58% off, and 86% had the right sign. So rev-vdW-DF2 missed our pass mark (0.2 eV and 25%, with differences under 50% off and 85% right in sign). RPBE met it. Trends between faces are barely tested. No measured case had a halogen, a precursor or a large ligand, or was on Mo or a silicide.", "A random 162 steps were searched again on PET-MAD alone, about three times as hard and from another seed. In rev-vdW-DF2 its top was over 0.1 eV lower (about 14% of a typical barrier) in 24, and that much higher in 11. Only 10 of the lower ones were converged saddles that lead to the products, and those were at most 0.5 eV lower.", "As a test of the program alone, VASP made r²SCAN+rVV10 single points on the same structures for 1099 steps of smaller fragments without spin. Its barriers differed from our DFT code's by a mean 0.004 eV (0.6% of their mean size), and by at most 0.03."], "outcome": "The top is a saddle that was converged on DFT's forces, with a negative curvature along its mode. DFT relaxations from its two sides gave the structures before and after it. Those could stop at 0.05 eV/Å, so either may be a shelf and no true minimum.", "top_above_the_reactants_eV": {"rev-vdW-DF2": 1.09, "r²SCAN+rVV10": 1.2, "optB88-vdW": 1.08, "RPBE": 1.08, "range": "0.12 eV, 11% of their mean size (0.12 eV without RPBE)"}, "reaction_energy_eV": {"rev-vdW-DF2": 0.19, "r²SCAN+rVV10": 0.45, "optB88-vdW": 0.11, "RPBE": 0.29, "range": "0.34 eV, 131% of their mean size (0.34 eV without RPBE)", "signs": "agree"}, "rates": {"about": "By transition-state theory, at kT/h over the highest in free energy of the top and the two sides, with no tunnelling, diffusion or count of equivalent paths. Where two fragments meet, a constant is per site, and is to be multiplied by both coverages. The adsorbate's atoms vibrate harmonically on a rigid slab, with imaginary modes and those under 50 cm⁻¹ raised to that, which understates the entropy of what is loosely bound.", "°C": [200, 300, 400], "forward": {"rev-vdW-DF2_zero_point_change_to_the_top_eV": -0.13, "rev-vdW-DF2_prefactor_over_the_top_at_300_°C_per_s": "1.7e+13", "log10_rate_constant_per_s": {"rev-vdW-DF2": [2.9, 4.8, 6.1], "r²SCAN+rVV10": [1.8, 3.9, 5.3], "optB88-vdW": [3.1, 4.9, 6.2], "RPBE": [3.0, 4.9, 6.2], "range": [1.3, 1.0, 0.9], "range_without_RPBE": [1.3, 1.0, 0.9]}}, "backward": {"rev-vdW-DF2_zero_point_change_to_the_top_eV": 0.04, "rev-vdW-DF2_prefactor_over_the_top_at_300_°C_per_s": "5.1e+13", "log10_rate_constant_per_s": {"rev-vdW-DF2": [3.6, 5.4, 6.7], "r²SCAN+rVV10": [5.3, 6.8, 7.9], "optB88-vdW": [2.9, 4.8, 6.2], "RPBE": [4.8, 6.4, 7.5], "range": [2.4, 2.0, 1.7], "range_without_RPBE": [2.4, 2.0, 1.7]}}}, "in_rev-vdW-DF2": {"apart": {"cyclo[C(CH2CH3)CH2CH2CH2CH2]*": "C to 1 Al", "cyclo[C(CH2CH3)CH2CH2CH2CH]*": "C to 1 Al (×2)", "H*": "H to 1 Al"}, "along_the_path": {"before": {"eV_against_the_top_on_the_structures_mesh": -1.08, "parting_C18–H19_Å": 1.12, "bonded": "C to 1 Al"}, "top": {"eV_against_the_top_on_the_structures_mesh": 0.0, "parting_C18–H19_Å": 1.85, "bonded": "H to 1 Al"}, "after": {"eV_against_the_top_on_the_structures_mesh": -0.56, "parting_C18–H19_Å": 2.96, "bonded": "H to 1 Al"}}, "at_the_top": {"bonds_to_the_slab_Å": {"H19–Al(s)": [1.66]}, "own_bonds_Å": {"C1–C5": 1.53, "C5–C8": 1.52, "C8–C9": 1.53, "C9–C12": 1.53, "C12–C15": 1.54, "C8–C18": 1.39, "C15–C18": 1.51}, "bader_charge_e": -0.9, "bader_charges_e": {"C1": 0.03, "C5": 0.05, "C8": -0.25, "C9": 0.03, "C12": 0.04, "C15": 0.05, "C18": -0.02}, "work_function_eV": {"clean": 3.36, "with_it": 3.09}, "largest_move_of_a_slab_atom_Å": 0.19, "wavenumbers_cm-1": "439i 38 48 62 99 123 132 160 196 210 272 330 392 491 557 593 659 765 789 825 853 888 912 928 937 999 1017 1034 1045 1092 1116 1178 1192 1213 1249 1254 1266 1282 1305 1353 1398 1404 1413 1419 1440 1443 1451 1612 2824 2828 2887 2891 2913 2928 2938 2962 2995 3001 3006 3085", "structure_Å": "C1 0.00 0.00 4.38; H2 -0.79 0.53 4.93; H3 0.92 0.59 4.46; H4 0.18 -0.96 4.89; C5 -0.39 -0.21 2.91; H6 0.45 -0.69 2.38; H7 -0.52 0.79 2.45; C8 -1.67 -1.01 2.73; C9 -1.68 -2.49 3.12; H10 -1.16 -3.16 2.40; H11 -1.16 -2.62 4.09; C12 -3.17 -2.83 3.27; H13 -3.37 -3.64 3.98; H14 -3.58 -3.15 2.29; C15 -3.82 -1.49 3.67; H16 -4.87 -1.39 3.33; H17 -3.84 -1.38 4.77; C18 -2.88 -0.45 3.12; H19 -4.01 0.23 1.82; H20 -2.97 0.59 3.42; Al(s) -4.24 0.45 0.19"}}, "run_times": ["a search for a fragment's poses with the learned potential PET-MAD (104 atoms): 749 s on 16 vCPUs (AMD EPYC).", "a search for a step's saddles with the learned potential PET-MAD (104 atoms): 1,534 s on 16 vCPUs (AMD EPYC).", "rev-vdW-DF2 search for a saddle and its ends in our DFT code, with the learned potential PET-MAD choosing the steps, 2 runs (104 atoms): 611 to 943 s each on 16 vCPUs (AMD EPYC).", "rev-vdW-DF2 relaxation of a slab in our DFT code (84 atoms): 28 s on 16 vCPUs (AMD EPYC).", "rev-vdW-DF2 single point on a slab in our DFT code, with a search for lower electronic states, 3 runs (84 to 104 atoms): 16 to 379 s each on 16 vCPUs (AMD EPYC).", "r²SCAN+rVV10 single point on a slab in our DFT code, with a search for lower electronic states, 2 runs (84 to 104 atoms): 105 to 209 s each on 16 vCPUs (AMD EPYC).", "optB88-vdW single point on a slab in our DFT code, with a search for lower electronic states, 2 runs (84 to 104 atoms): 30 to 72 s each on 16 vCPUs (AMD EPYC).", "RPBE single point on a slab in our DFT code, with a search for lower electronic states, 2 runs (84 to 104 atoms): 25 to 43 s each on 16 vCPUs (AMD EPYC).", "searches for saddles and their ends with a learned potential, and not DFT (104 atoms): 28 s on one shared H100.", "rev-vdW-DF2 force constants of an adsorbate by finite differences in our DFT code, 4 runs (104 atoms): 380 to 681 s each on 16 vCPUs (AMD EPYC)."]}